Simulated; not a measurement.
{"formula": "Bi4Te3Se3", "space_group": "R3m", "property": "electronic permittivity and Born charges", "method": {"name": "HSE06 perturbation theory, with the ions held, on the structure from r²SCAN+rVV10", "program": "dft", "known_error": "In our tests of HSE06 on 19 crystals without moments, the electronic permittivity was typically 2% from the measured one, and at worst 35% too low."}, "notes": ["The structure's stability wasn't tested in HSE06.", "The remaining notes are on the crystal's structure and ground state.", "The ground state's two gaps alone don't show whether spin–orbit coupling has inverted the bands.", "Without spin–orbit coupling, the gap in r²SCAN+rVV10 of a compound of Pb, Bi or Po can be far wider than the real one, as it is in PbTe and Bi₂Te₃.", "With spin–orbit coupling a gap in r²SCAN+rVV10 is usually too narrow, unless the bands are inverted, so it needn't be nearer the real one than the gap without."], "caution": "Some of these results are doubtful; see the notes after them.", "structure": {"cell": {"a": 4.264, "c": 60.931}, "sites": [["Bi", "3a", 0, 0, 0], ["Bi", "3a", 0, 0, 0.1012], ["Bi", "3a", 0, 0, 0.4961], ["Bi", "3a", 0, 0, 0.6054], ["Te", "3a", 0, 0, 0.1919], ["Te", "3a", 0, 0, 0.6957], ["Te", "3a", 0, 0, 0.9095], ["Se", "3a", 0, 0, 0.3024], ["Se", "3a", 0, 0, 0.4101], ["Se", "3a", 0, 0, 0.7985]], "relaxed_in": "r²SCAN+rVV10", "starting_structure": "a calculated one from the Materials Project"}, "values": {"electronic_permittivity": null, "refractive_index": null, "principal_refractive_indices": null, "birefringence": null, "reflectance_below_the_gap": null, "electronic_polarisability_Å3_per_formula_unit": null, "electronic_permittivity_tensor": null, "born_charges_e": null}, "ground_state": {"method": "r²SCAN+rVV10", "program": "dft", "energy_above_hull_meV_per_atom": 1, "magnetic_order": "none"}, "notes_on_the_results": {"notes": ["The numbers that follow are only as calculated, and are too unsure to count as results. The response to a field didn't converge with the k-points of our usual mesh, and no finer one was run.", "Electronic permittivity ε∞, with the ions held: 19.08 in the plane of a and b and 12.71 along c, with a mean of 16.96. Well below the gap and above the vibrations, the mean gives a refractive index of 4.118, and the birefringence is 0.803, with the lower index for a field along c.", "Born charges in e, as means over directions, with their range over an element's sites: Bi +4.99 to +5.74, Te −2.84 to −2.35, Se −5.16 to −3.38.", "Where the gap without exact exchange is narrow or closed, as it is here, HSE06's electronic permittivity can be far off.", "Spin–orbit coupling more than halves the gap in r²SCAN+rVV10, so these values, which leave it out, may be far off."]}, "run_times": {"this_property": ["HSE06 single point (10 atoms, 25 k-points): 63 s on 16 vCPUs (AMD EPYC).", "HSE06 DFPT permittivity and Born charges with their ground state (10 atoms, 25 k-points): 8.2 min on 32 vCPUs (AMD EPYC).", "Together these used 4.6 vCPU-hours."]}}